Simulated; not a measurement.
{"formula": "C5H7O2Tl", "space_group": "Iba2", "property": "orbital make-up of the electronic states", "method": {"name": "r²SCAN+rVV10, with Löwdin's projections of the states", "program": "our DFT code", "known_error": "In our tests on 61 crystals, our DFT code and VASP agreed within 0.05 eV on a centre and 1 point on a share nine times in ten, but another choice of orbitals often changes a share by 10 to 60% of itself, and typically moves a centre by 0.1 eV, or by 0.3 for an early metal's d and 0.7 for a metal's p."}, "notes": ["Our DFT code projects the states on free atoms' orbitals, made orthogonal by Löwdin's method, and our own script averages over energy, so counts and shares are approximate.", "A shell's centre is the mean energy of the middle 80% of its filled states, over all its element's atoms, and its marks are the means around their 10% and 90% points. Its count includes its share of the bonds, so a formally empty shell has one too.", "What a shell has below the lowest energy that is counted, as in the 2s bands of N, O and F, is left out, so its count can be short.", "Energies are from the valence-band top, and states are counted down to −12 eV, or −17 for Tl 6s. A shell may have gaps between its marks, so its centre is a mean and needn't be a level. Weight in a distant band can pull a mark far out, and the centre too.", "The shares of the highest filled and the lowest empty state are means over any states that are degenerate with them. Those within 0.3 eV can differ, since a flatter band nearby can outweigh that state.", "The rest of the states lies in shells that aren't named, such as most elements' outer s, or in no orbital, as between the atoms.", "These states are calculated without spin–orbit coupling, which would split Tl 6p.", "The remaining notes are on the crystal's structure and ground state.", "The gap in r²SCAN+rVV10 is typically 20 to 30% too narrow, by our tests."], "structure": {"cell": {"a": 10.941, "b": 20.308, "c": 5.34}, "sites": [["Tl", "8c", 0.1159, 0.2393, 0], ["H", "8c", 0.0086, 0.4276, 0.4585], ["H", "8c", 0.0136, 0.1075, 0.6442], ["H", "8c", 0.0859, 0.0334, 0.5462], ["H", "8c", 0.1126, 0.3941, 0.2443], ["H", "8c", 0.1496, 0.4684, 0.4063], ["H", "8c", 0.1347, 0.0754, 0.822], ["H", "8c", 0.2238, 0.0439, 0.2373], ["C", "8c", 0.1009, 0.0816, 0.6306], ["C", "8c", 0.1059, 0.4203, 0.4219], ["C", "8c", 0.1595, 0.3777, 0.625], ["C", "8c", 0.1912, 0.123, 0.4869], ["C", "8c", 0.2504, 0.4058, 0.7798], ["O", "8c", 0.1188, 0.3198, 0.6413], ["O", "8c", 0.2088, 0.1809, 0.5683]], "relaxed_in": "r²SCAN+rVV10", "starting_structure": "a measured one from the Crystallography Open Database"}, "values": {"filled_shells": {"Tl 6s": {"electrons_per_atom": 1.8, "centre_eV": -2.78, "lower_mark_eV": -6.1, "upper_mark_eV": -0.4}, "Tl 6p": {"electrons_per_atom": 0.6, "centre_eV": -3.21, "lower_mark_eV": -7.4, "upper_mark_eV": -0.3}, "H 1s": {"electrons_per_atom": 0.6, "centre_eV": -5.04, "lower_mark_eV": -7.7, "upper_mark_eV": -3.3}, "C 2p": {"electrons_per_atom": 2.7, "centre_eV": -4.86, "lower_mark_eV": -7.7, "upper_mark_eV": -1.1}, "O 2p": {"electrons_per_atom": 4.6, "centre_eV": -3.23, "lower_mark_eV": -7.1, "upper_mark_eV": -0.2}}, "shares_within_0.3_eV_of_the_valence_band_top_percent": {"O 2p": 47, "C 2p": 39, "Tl 6s": 8, "Tl 6p": 3, "H 1s": 1, "the rest": 2}, "shares_within_0.3_eV_of_the_conduction_band_bottom_percent": {"C 2p": 53, "O 2p": 23, "Tl 6p": 9, "H 1s": 9, "the rest": 5}, "shares_of_the_highest_filled_state_percent": {"C 2p": 47, "O 2p": 41, "Tl 6s": 8, "Tl 6p": 2, "H 1s": 1, "the rest": 2}, "shares_of_the_lowest_empty_state_percent": {"C 2p": 53, "O 2p": 20, "H 1s": 12, "Tl 6p": 9, "the rest": 5}}, "ground_state": {"method": "r²SCAN+rVV10", "program": "our DFT code", "energy_above_hull_meV_per_atom": 131, "magnetic_order": "none"}, "notes_on_the_results": {"notes": ["The remaining notes are on the crystal's structure and ground state.", "Its volume ends 6% smaller than in the measured structure from which it began. The calculation leaves out thermal and zero-point expansion."]}, "run_times": {"this_property": ["Our DFT code, r²SCAN+rVV10 single point with density of states (60 atoms, 5×5×5 k-mesh, 11×11×11 k-mesh for the density of states): 5.6 min on 16 vCPUs (AMD EPYC)."]}}